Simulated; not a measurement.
{"formula": "Sr2MnO4", "space_group": "P2_1/c", "property": "altermagnetism and spin splitting", "method": {"name": "r²SCAN+U (U = 1.7 eV on Mn)", "program": "dft", "known_error": "Its classing of a given order agreed with a second analysis for all 137 antiferromagnets in our tests, so it is as sure as the calculated order and structure."}, "notes": ["These values belong to the calculated collinear order, which may well not be the real one, and another order would have others.", "The remaining notes are on the crystal's structure and ground state.", "In our tests on oxides, the gap in r²SCAN with a U missed measured ones by 0.5 eV on average, and was about as often too wide as too narrow.", "r²SCAN+U can choose the wrong magnetic order, or give one to a crystal that really has none."], "caution": "The crystal's structure or ground state is in some doubt; see the notes after the results.", "values": {"is_altermagnet": false, "largest_spin_moment_within_a_sphere_μB": 2.33, "best_other_order_less_best_altermagnet_meV_per_magnetic_atom": -3.8}, "measured": ["Measured on Sr2MnO4 (K2NiF4 type, I4/mmm): ordered moment 2.42 μB (for Mn, along c, neutron diffraction)."], "structure": {"cell": {"a": 5.735, "b": 7.336, "c": 10.97, "beta": 116}, "sites": [["Sr", "4e", 0.0174, 0.0116, 0.3027], ["Sr", "4e", 0.298, 0.6469, 0.5729], ["Mn", "4e", 0.3487, 0.2153, 0.5813], ["O", "4e", 0.1392, 0.1702, 0.1336], ["O", "4e", 0.2539, 0.1565, 0.9247], ["O", "4e", 0.2941, 0.521, 0.0741], ["O", "4e", 0.3186, 0.7675, 0.3051]], "relaxed_in": "r²SCAN+U (U = 1.7 eV on Mn)", "starting_structure": "a guess, made by putting other elements into a known structure and scaling its cell"}, "ground_state": {"method": "r²SCAN+U", "program": "dft", "energy_above_hull_meV_per_atom": 163, "magnetic_order": "antiferromagnetic"}, "notes_on_the_results": {"notes": ["In the calculated order, spins are opposed in all of the Mn–Mn pairs at 4.35 Å and in all at 4.79 Å. The real crystal's pattern can be another.", "It isn't an altermagnet, since an inversion takes one spin's atoms to the other's, which makes the two spins' bands the same at every k-point. Of the orders that were searched, the best altermagnet lies 3.8 meV per Mn higher. That compares the best order of each sort on the structure and k-points of the search's rougher runs, and so leaves out what each gains by relaxing.", "The remaining notes are on the crystal's structure and ground state.", "The crystal's relaxation moved far from the starting structure.", "The crystal lies 163 meV per atom above another structure of this formula, a measured one (COD 1008125) in space group I4/mmm."]}}